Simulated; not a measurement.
{"formula": "Ge2S3", "space_group": "Pnma", "property": "large polarons", "method": {"name": "r²SCAN+rVV10, by Fröhlich's model and Feynman's solution of it, from the band masses, the Born charges and the vibrations at Γ, with the response to a field in r²SCAN", "program": "dft", "known_error": "In our tests on six simple semiconductors and halides, the electrons' coupling lay within 20% of the value that follows from measurements in five (listed by Devreese, arXiv:cond-mat/0004497) and was half of it in CuCl (whose measured phonon we took from memory), and holes, edges of d or f bands and compounds of Pb, Bi or Po weren't tested."}, "notes": ["Masses are in electron masses, at the polar phonons' energy from each band edge, and α is the Fröhlich coupling. The model leaves out short-range forces, which can trap a carrier whatever its α.", "Here k is in the reciprocal vectors of the cell that is given."], "caution": "Some of these results are doubtful; see the notes after them.", "values": {"electron_frohlich_coupling": null, "electron_polaron_binding_meV": null, "electron_polaron_mass_m_e": null, "hole_frohlich_coupling": 0.898, "hole_polaron_binding_meV": 28, "hole_polaron_mass_m_e": 0.75, "mean_longitudinal_polar_phonon_meV": 31}, "structure": {"cell": {"a": 8.741, "b": 3.472, "c": 13.639}, "sites": [["Ge", "4c", 0.0546, 0.25, 0.1631], ["Ge", "4c", 0.1523, 0.25, 0.5518], ["S", "4c", 0.025, 0.25, 0.3962], ["S", "4c", 0.1759, 0.25, -0.0011], ["S", "4c", 0.2664, 0.25, 0.709]], "relaxed_in": "r²SCAN+rVV10", "starting_structure": "a guess, made by putting other elements into another crystal's structure, and relaxing or resizing it with learned potentials"}, "ground_state": {"method": "r²SCAN+rVV10", "program": "dft", "energy_above_hull_meV_per_atom": 83, "magnetic_order": "none"}, "notes_on_the_results": {"notes": ["ε∞ is 8.95 and ε₀ is 16.3, and 1/ε∞ − 1/ε₀, as a mean over directions, is 0.0493. The longitudinal polar modes that screen most lie between 9 and 45 meV. One mean stands for them only roughly.", "Electrons, at the zone-boundary point k = (0, 0.5, 0.5): the conductivity mass is 0.71, and α uses ⟨√m⟩² = 0.80, over 2 bands. Summed over the polar modes, α is 0.94, and with a mean phonon of 32 meV the length √(ħ/2mω) is 12.2 Å. The polaron is bound by 30.4 meV, and its mass is 0.87. With the band's anisotropy, the coupling is taken to add to the polaron's mass as α = 1.13 would in a round band. By direction and band, the masses run from about 0.36 to 1.5 or more, so one mass stands for them only roughly. None of these numbers for the electrons counts as a value, since in r²SCAN+rVV10 another valley at a point near k = (0.41, 0, 0.3), or a flat stretch of the band, lies within 0.05 eV of their edge, and the model leaves that out.", "Holes, at a point near k = (0.17, 0, 0): the conductivity mass is 0.63, and α uses ⟨√m⟩² = 0.69. Summed over the polar modes, α is 0.90, and with a mean phonon of 31 meV the length √(ħ/2mω) is 13.3 Å. The polaron is bound by 28.3 meV, and its mass is 0.75. By direction and band, the masses run from about 0.35 to 1.2 or more, so one mass stands for them only roughly.", "With so narrow a calculated gap, ε∞ and a light band's mass can be far off, and the polarons' values with them.", "The remaining notes are on the crystal's structure and ground state.", "At its size, the gap in r²SCAN+rVV10 is typically 20 to 40% too narrow, by our tests, and can be under half the real one."]}, "run_times": {"this_property": ["r²SCAN+rVV10 finite-difference Γ-point phonons with their ground state (20 atoms, 96 k-points): 6.4 min on 16 vCPUs (Intel Xeon).", "r²SCAN DFPT permittivity and Born charges with their ground state (20 atoms, 96 k-points, further k-points of its own for the field's response): 2.4 min on 16 vCPUs (AMD EPYC).", "r²SCAN+rVV10 single point with band energies, 5 runs (20 atoms, 60 k-points): from 10 s (bands at 11 k-points) to 29 s (bands at 98 k-points) on 16 vCPUs (Intel Xeon), summing to 83 s.", "Together these used 2.7 vCPU-hours."]}}